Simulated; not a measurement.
{"formula": "CdSn0.25Si0.75As2", "space_group": "I-42d", "property": "random alloy", "of": {"alloy": "CdSn1-xSixAs2", "x": 0.75}, "method": {"name": "r²SCAN+rVV10 on a special quasirandom cell of 80 atoms, at 0 K and without the entropy of mixing; the gap is HSE06's without spin–orbit coupling, self-consistent on one k-point, plus what a dense mesh adds in the end members, and with degenerate band edges averaged", "program": "The DFT code, and icet 4.0 for the arrangement", "known_error": "In our tests on 14 alloys of tetrahedral semiconductors, the gap (with spin–orbit coupling, where that was calculated) was on average 0.2 eV narrower than the measured one (mostly at low temperature); and six alloys' interaction parameters lay on average 0.03 eV from those fitted to phase diagrams, usually above."}, "notes": ["The distances are means over each shared site's 4 nearest atoms.", "The formation energy is relative to hcp Cd, diamond Si, grey Sn and grey As."], "values": {"band_gap_eV": 1.1, "band_gap_with_spin_orbit_eV": 1.06, "gap_type": "direct", "valence_top_at": "Γ", "conduction_bottom_at": "Γ", "bowing_at_this_x_eV": null, "end_members_gaps_in_this_structure_eV": {"CdSnAs2": 0.27, "CdSiAs2": 1.51}, "mixing_energy_meV_per_atom": 8.5, "interaction_parameter_eV_per_shared_site": 0.181, "formation_energy_eV_per_atom": -0.178, "density_g_per_cm3": 5.26, "volume_Å3_per_atom": 24.69, "volume_above_vegards_law_percent": 0.0, "mean_nearest_neighbour_distances_Å": {"Sn–As": 2.59, "Si–As": 2.37}}, "structure": {"cell": {"a": 5.949, "c": 11.164}, "sites": [["Cd", "4a", 0, 0, 0], [{"Sn": 0.25, "Si": 0.75}, "4b", 0, 0, 0.5], ["As", "8d", 0.2806, 0.25, 0.125]], "relaxed_in": "r²SCAN+rVV10", "starting_structure": "one between the relaxed CdSnAs2 and CdSiAs2, both begun in the structure of CdSnAs2, which is a calculated one from the Materials Project"}, "ground_state": {"method": "r²SCAN+rVV10", "program": "dft", "energy_above_hull_meV_per_atom": 8}, "notes_on_the_results": {"notes": ["The gap with spin–orbit coupling is HSE06's, less the 0.04 eV that the coupling takes from r²SCAN+rVV10's gap in this cell.", "The bowing has no value, since CdSnAs2's gap is so narrow that its bands may be inverted. Taken as they stand, the gaps would give 0.55 eV.", "The structure is the supercell's average, in CdSnAs2's symmetry, and the atoms lie up to 0.31 Å from its sites. A learned potential took the relaxation's first steps, and DFT finished it."]}, "run_times": {"this_property": ["r²SCAN+rVV10 single point, 4 runs (8 atoms): from 13 s (36 k-points, spin-polarised) to 29 s (432 k-points) on 4 vCPUs (Intel Xeon), summing to 80 s.", "r²SCAN+rVV10 relaxation (8 atoms, 75 k-points, 5 steps): 15 s on 4 vCPUs (Intel Xeon).", "r²SCAN+rVV10 relaxation (8 atoms, 200 k-points, 3 steps): 16 s on 16 vCPUs (Intel Xeon).", "r²SCAN+rVV10 single point with band energies, 2 runs (8 atoms, 200 k-points): 14 s (bands at 112 k-points) and 22 s (bands at 301 k-points) on 16 vCPUs (Intel Xeon).", "r²SCAN+rVV10 single point with band energies, 5 runs: from 10 s (8 atoms, 200 k-points, bands at 3 k-points) to 2.5 min (80 atoms, 1 k-point, bands at 5 k-points) on 4 vCPUs (Intel Xeon), summing to 3.4 min.", "r²SCAN+rVV10 single point with density of states (8 atoms, 75 k-points, 600-point k-mesh for the density of states): 29 s on 4 vCPUs (Intel Xeon).", "r²SCAN+rVV10+SOC single point with density of states (8 atoms, 75 k-points, 600-point k-mesh for the density of states): 40 s on 16 vCPUs (AMD EPYC).", "r²SCAN+rVV10+SOC single point with band energies, 2 runs: 23 s (8 atoms, 75 k-points, bands at 9 k-points) and 3.3 min (80 atoms, 1 k-point, bands at 1 k-point) on 16 vCPUs (Intel Xeon).", "r²SCAN+rVV10+SOC single point with band energies, 2 runs (8 atoms, 10 k-points, bands at 5 k-points): 39 to 48 s each on 4 vCPUs (Intel Xeon).", "The learned potential PET-MAD, first guess at the structure, which DFT may not use (8 atoms): 15 s on 4 vCPUs (AMD EPYC).", "r²SCAN+rVV10 single point, 5 runs (8 atoms): from 10 s (200 k-points) to 16 s (80 k-points) on 4 vCPUs (AMD EPYC), summing to 63 s.", "r²SCAN+rVV10 relaxation, 2 runs (8 atoms, 75 k-points): 11 s (5 steps) and 11 s (4 steps) on 4 vCPUs (AMD EPYC).", "r²SCAN+rVV10 relaxation (80 atoms, 2×2×2 k-mesh, 4 steps): 1.7 min on 16 vCPUs (AMD EPYC).", "r²SCAN+rVV10 single point with band energies, 2 runs (8 atoms, 75 k-points): 9 s (bands at 11 k-points) and 13 s (bands at 38 k-points) on 4 vCPUs (AMD EPYC).", "The learned potential PET-MAD, relaxations of the shaken end members, with the choice of their supercell (80 atoms): 70 s on 4 vCPUs (AMD EPYC).", "HSE06 single point with band energies, 2 runs (8 atoms, 75 k-points, bands at 5 k-points): 7.5 to 10 min each on 4 vCPUs (Intel Xeon).", "HSE06 single point with band energies, 2 runs (8 atoms, 10 k-points, bands at 5 k-points): 38 to 52 s each on 16 vCPUs (Intel Xeon).", "icet and the learned potential PET-MAD, search for a special quasirandom structure, and its relaxation to start DFT from (80 atoms): 1.8 min on 4 vCPUs (AMD EPYC).", "HSE06 single point with unfolded bands (80 atoms, 1 k-point, bands at 1 k-point): 13 min on 32 vCPUs (AMD EPYC).", "HSE06 single point with unfolded bands (80 atoms, 1 k-point, bands at 1 k-point): 6.3 min on 60 vCPUs (Intel Xeon).", "Together these used 18 vCPU-hours.", "Of these, the runs added for a random alloy's supercell (methods run: r²SCAN+rVV10, a learned potential, HSE06, r²SCAN+rVV10+SOC) used 17 vCPU-hours.", "A calculation may also rest on runs that weren't added for it.", "Its runs, timed or not, include those on its pure end members."]}}